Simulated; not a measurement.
{"formula": "Cs2AgVS4", "space_group": "Fddd", "property": "relaxed structure and ground state", "method": {"name": "B3LYP", "program": "dft", "in_general": "The crystal is relaxed with density functional theory in a plane-wave PAW code, using B3LYP, a hybrid functional that was fitted to molecules, with a fifth of exact exchange, with spin. DFT starts from a learned potential's guess (PET-MAD or PET-OMat) where that lies near the starting structure, and from the starting structure too where the guess goes far. A few collinear magnetic orders are tried wherever a moment survives, and the relaxation keeps the starting symmetry unless such an order lowers it. All this is at 0 K, for perfectly ordered crystals, without zero-point energy, spin–orbit coupling, a Hubbard U or long-range dispersion forces. Here r²SCAN relaxes each crystal first and searches its magnetic orders. B3LYP then relaxes it again on a coarser k-mesh, and its energy is corrected to the usual mesh by the change that r²SCAN shows between the two. In HSE06, where we tested it, that leaves an error of about 2 meV per atom in an insulator, and up to 20 in a metal. Where both functionals give a crystal no moments and a gap of over 0.15 eV, and r²SCAN shows that the coarser mesh displaces its structure, that is corrected in the same way."}, "values": {"volume_Å3_per_atom": 34.75, "density_g_per_cm3": 3.3, "band_gap_eV": 2.79, "least_direct_gap_eV": 2.98, "magnetic_order": "none"}, "structure": {"origin_choice": 2, "cell": {"a": 6.028, "b": 14.61, "c": 25.251}, "sites": [["Cs", "16g", 0.125, 0.125, 0.4476], ["Ag", "8a", 0.125, 0.125, 0.125], ["V", "8b", 0.125, 0.125, 0.625], ["S", "32h", 0.0717, 0.2863, 0.9256]], "relaxed_in": "B3LYP", "starting_structure": "a measured one from the Crystallography Open Database", "before_relaxation": {"space_group": "Fddd", "origin_choice": 2, "cell": {"a": 5.846, "b": 13.943, "c": 24.241}, "sites": [["Cs", "16g", 0.125, 0.125, 0.446], ["Ag", "8a", 0.125, 0.125, 0.125], ["V", "8b", 0.125, 0.125, 0.625], ["S", "32h", 0.0788, 0.2821, 0.9278]]}}, "measured": ["Measured at an unlisted temperature: a = 5.846 Å, b = 13.943 Å and c = 24.241 Å (Tillinski et al., Zeitschrift für anorganische und allgemeine Chemie, 1998; COD 1509287). The relaxed volume is 12.6% larger. In the measured cell, the relaxed fractional coordinates put every atom within 0.09 Å of its measured place."], "notes_on_the_results": {"notes": ["Relaxed Cs₂AgVS₄: space group Fddd, 16 atoms in the primitive cell, 34.75 Å³ per atom, 3.30 g/cm³", "Neighbours: Cs has 8 S at 3.62 to 4.12 Å. Ag has 4 S at 2.58 Å and 2 V at 3.01 Å [AgS₄, with angles of 90, 120 and 121°]. V has 4 S at 2.17 Å and 2 Ag at 3.01 Å [VS₄ tetrahedron, angles 107 to 114°]. S has 1 V at 2.17 Å, 1 Ag at 2.58 Å (V–S–Ag 78°) and 4 Cs at 3.62 to 4.12 Å.", "Formation energy: −1.201 eV per atom, from bcc Cs (space group Im-3m), fcc Ag (space group Fm-3m), bcc V (space group Im-3m) and orthorhombic S₈ (space group Fddd).", "Magnetism: no moments.", "r²SCAN had relaxed the crystal to 31.64 Å³ per atom.", "Band gap (B3LYP): 2.79 eV, indirect, from a point near k = (0.51, 0, 0.05) to Γ. The least direct gap is 2.98 eV, at a point near k = (0.49, 0, 0.05). On this structure r²SCAN's gap is 1.58 eV, and its least direct gap is 1.80 eV. Here k is in the reciprocal axes of the conventional cell."]}, "run_times": {"this_calculation": ["r²SCAN single point, 4 runs (16 atoms): from 16 s (20 k-points, spin-polarised) to 26 s (80 k-points) on 4 vCPUs (AMD EPYC), summing to 81 s.", "r²SCAN relaxation (16 atoms, 20 k-points, 5 steps): 16 s on 4 vCPUs (AMD EPYC).", "B3LYP relaxation (16 atoms, 15 k-points, 6 steps): 50 s on 16 vCPUs (AMD EPYC).", "r²SCAN single point with band energies, 3 runs (16 atoms, 20 k-points): from 8 s (bands at 46 k-points) to 40 s (bands at 55 k-points) on 16 vCPUs, summing to 80 s.", "B3LYP single point with band energies (16 atoms, 24 k-points, bands at 2 k-points): 46 s on 32 vCPUs (AMD EPYC).", "Together these used 66 vCPU-minutes."]}}